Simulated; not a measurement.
{"formula": "Sr2InRuO6", "space_group": "P2_1/c", "property": "electric field gradients and quadrupole couplings", "method": {"name": "r²SCAN", "program": "dft", "known_error": "In our tests on 74 crystals, none a known magnet or with a U, 83 quadrupole couplings lay typically 10% from the measured ones, but small ones can be far off, and in four salts with nearly degenerate d orbitals Fe's Mössbauer splittings were mostly 1.6 to 3 times too large."}, "notes": ["The gradients are for atoms at rest. Vzz is the tensor's principal value of largest size. A coupling is the size of eQVzz/h, for the isotope's tabulated quadrupole moment Q (Stone, IAEA, INDC(NDS)-0833, 2021). A site's number counts its element's sites in the structure's order.", "Spin–orbit coupling is left out, which can move the gradients at and beside In. In our tests it moved some heavy elements' by next to nothing, and Bi's in Bi₂Se₃ by over half.", "The remaining notes are on the crystal's structure and ground state.", "r²SCAN can choose the wrong magnetic order, or give one to a crystal that really has none."], "caution": "Some of these results are doubtful; see the notes after them.", "structure": {"cell": {"a": 5.689, "b": 5.7, "c": 9.83, "beta": 125.15}, "sites": [["Sr", "4e", 0.2563, 0.0308, 0.7503], ["In", "2a", 0, 0, 0], ["Ru", "2d", 0.5, 0, 0.5], ["O", "4e", 0.1938, 0.0133, 0.262], ["O", "4e", 0.2639, 0.7054, 0.0352], ["O", "4e", 0.3333, 0.2274, 0.0365]], "relaxed_in": "r²SCAN", "starting_structure": "a calculated one from the Alexandria database"}, "values": {"sites": {"Sr": {"Vzz_1e21_V_per_m2": -4.33, "asymmetry": 0.64, "isotope": "87Sr", "quadrupole_coupling_size_MHz": 31.9, "highest_NQR_line_MHz": 5.14}, "In": {"Vzz_1e21_V_per_m2": 0.72, "asymmetry": 0.51, "isotope": "115In", "quadrupole_coupling_size_MHz": 13.5, "highest_NQR_line_MHz": 2.2}, "Ru": {"Vzz_1e21_V_per_m2": -0.38, "asymmetry": 0.83, "isotope": "101Ru", "quadrupole_coupling_size_MHz": 4.27, "highest_NQR_line_MHz": 1.16}, "O1": {"Vzz_1e21_V_per_m2": 9.0, "asymmetry": 0.04, "isotope": "17O", "quadrupole_coupling_size_MHz": 5.57, "highest_NQR_line_MHz": 1.67}, "O2": {"Vzz_1e21_V_per_m2": 8.97, "asymmetry": 0.04, "isotope": "17O", "quadrupole_coupling_size_MHz": 5.55, "highest_NQR_line_MHz": 1.66}, "O3": {"Vzz_1e21_V_per_m2": 8.93, "asymmetry": 0.04, "isotope": "17O", "quadrupole_coupling_size_MHz": 5.53, "highest_NQR_line_MHz": 1.66}}}, "ground_state": {"method": "r²SCAN", "program": "dft", "energy_above_hull_meV_per_atom": 0, "magnetic_order": "antiferromagnetic"}, "notes_on_the_results": {"notes": ["By Löwdin's projections, In's p orbital along the axis of Vzz holds 0.41 electrons, and the two across it 0.42 each on average. These counts move charge from anions to cations, so they compare only between sites with like neighbours, and to about 0.03 electron. In our tests an imbalance of under 0.2 electron followed the gradient poorly.", "The gradients are those of the magnetic state, whose order, uneven filling of the orbitals or slight distortion can give a site a gradient or an asymmetry that the structure's symmetry forbids. Where it makes a site's atoms differ, the largest is given. Vzz runs from +0.69 to +0.72 at In and from −0.38 to +0.33 at Ru. An NQR line leaves out the hyperfine field of that order, which would split it.", "Where the asymmetry is near 1, Vzz's sign and axis say little.", "The remaining notes are on the crystal's structure and ground state.", "Without a U, the gap in r²SCAN of a compound with moments on an open d shell can be several times too narrow.", "The ground state leaves out spin–orbit coupling, which is strong on Ru, and can change or remove the moments, and with them the order and any gap."]}, "run_times": {"this_property": ["r²SCAN single point with electric field gradients (40 atoms, 96 k-points, spin-polarised): 65 s on 16 vCPUs (AMD EPYC).", "r²SCAN single point (40 atoms, 96 k-points, spin-polarised): 90 s on 16 vCPUs (AMD EPYC).", "Together these used 41 vCPU-minutes."]}}